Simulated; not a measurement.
{"formula": "Ag3In(PO4)2", "space_group": "C2/m", "property": "vacancy", "of": {"defect": "O vacancy", "site": ["O", "4i", 0.2415, 0, 0.1089], "charge": 0}, "method": {"name": "r²SCAN supercell, relaxed in a fixed cell", "program": "dft", "known_error": "In 25 pure metals the vacancy's energy was 0.3 eV from the measured one on average and up to 1.1 eV off, and O's in twelve oxides 0.8 eV and up to 1.9; no alloy or metallic compound was checked, and of magnetic compounds only two oxides, whose O vacancies were 0.3 and 0.9 eV too high."}, "notes": ["It is in a supercell of 112 atoms that repeats every 11.0 Å.", "In the compound the chemical potential of O is at most its element's, and wherever it is lower, the vacancy costs less by as much.", "Only the neutral defect was calculated, though in a crystal with a gap a charged one may cost less.", "An element's sites are numbered in the order in which the structure lists them.", "The remaining notes are on the crystal's structure and ground state.", "r²SCAN puts Cu's and Ag's filled d levels too high, so such a compound's gap is typically 0.8 to 1.5 eV too narrow, and can close."], "caution": "Some of these results are doubtful; see the notes after them.", "structure": {"cell": {"a": 8.731, "b": 5.52, "c": 7.36, "beta": 94.56}, "sites": [["Ag", "2a", 0, 0, 0], ["Ag", "4i", 0.338, 0, 0.83], ["In", "2c", 0, 0, 0.5], ["P", "4i", 0.3385, 0, 0.2926], ["O", "4i", 0.2383, 0, 0.4528], ["O", "4i", 0.2415, 0, 0.1089], ["O", "8j", 0.0545, 0.274, 0.7032]], "relaxed_in": "r²SCAN", "starting_structure": "a calculated one from the Materials Project"}, "values": {"formation_energy_with_its_atom_put_in_its_element_eV": 3.45, "the_same_with_no_atom_moved_eV": 4.43, "element_as": "O₂ molecules", "change_of_net_moment_muB": 0.0}, "ground_state": {"method": "r²SCAN", "program": "dft", "energy_above_hull_meV_per_atom": 5, "magnetic_order": "none"}, "notes_on_the_results": {"notes": ["Another defect let the crystal relax to a form that is 3 meV per atom lower, so the crystal is unstable at 0 K.", "Of the sites that DFT relaxed, the cheapest is O2.", "Relaxing moves the nearest atom, P, by 0.30 Å inwards. The distances that shorten by 0.4 Å or more, to under 3.6 Å, are 1 Ag–Ag from 3.30 to 2.81 Å, 1 Ag–P from 3.41 to 2.45 Å, 1 Ag–Ag from 3.62 to 3.06 Å, 1 Ag–Ag from 3.62 to 3.18 Å, 1 Ag–P from 3.52 to 3.00 Å, 1 Ag–O from 3.79 to 2.76 Å and 5 more, which may include new bonds. One further O atom moves by 0.8 Å.", "The crystal's gap in r²SCAN is 1.77 eV, and the vacancy leaves no level deep in it, and no free electrons or holes. Its filled levels lie up to about 0.1 eV above the valence band, so any electrons that it frees lie there or lower.", "The vacancy is set against the supercell relaxed without it, which lies 0.05 eV under the undistorted crystal. A learned potential (PET-OMat) finds the crystal itself ready to distort, as DFT does, so DFT started from the undistorted crystal. Other minima weren't looked for, and one may be lower. Also relaxed: O3, 0.57 eV higher (its largest move is Ag's 0.83 Å and its shortest new contact is Ag–O at 2.65 Å); O1, 0.73 eV higher (its largest move is Ag's 0.52 Å and its shortest new contact is In–P at 2.96 Å)."]}, "run_times": {"this_property": ["The learned potential PET-OMat, relaxations of a supercell with a vacancy (111 atoms, 3 defect positions): 3.5 min on 16 vCPUs (Intel Xeon).", "r²SCAN relaxation in a fixed cell, 4 runs (4 k-points): from 47 s (112 atoms, 6 steps) to 1.8 min (111 atoms, 13 steps) on 16 vCPUs (Intel Xeon), summing to 5.3 min.", "r²SCAN single point, 9 runs: from 20 s (111 atoms, 4 k-points) to 69 s (111 atoms, 4 k-points, spin-polarised) on 16 vCPUs (Intel Xeon), summing to 7.4 min.", "r²SCAN single point, 2 runs (14 atoms): 4 s (32 k-points) and 11 s (128 k-points) on 4 vCPUs (AMD EPYC 9R45).", "Together these used 4.4 vCPU-hours.", "Its runs, timed or not, include those on the perfect crystal, but not any shared ones behind its element's energy."]}}